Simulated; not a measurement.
{"formula": "ScPd4Cu", "space_group": "C2/m", "property": "relaxed structure and formation energy", "method": {"name": "r²SCAN", "program": "dft", "known_error": "On alloys and other crystals with few anions or none in our tests, it missed measured formation enthalpies by 0.05 eV per atom and volumes by 1.5% on average. Its competing phases and elements may have used any of our builds. Put on one zero, their energies agreed within 0.13 meV per atom in nine of ten, but about one magnetic run in fifty ended in another state."}, "notes": ["A learned potential took the relaxation's first steps, and DFT finished it. No distortion of lower symmetry was looked for, except any that an order of spins or orbitals brings, so the crystal may be unstable against one.", "The hull is built from a list of measured and predicted phases of these elements, in the same method. Most of those were relaxed by a learned potential and then loosely by DFT, which in a few left the potential's cell as it was.", "In our tests the cohesive energies of 22 transition metals missed by 0.4 eV per atom on average, and a compound carries its elements' errors in proportion.", "The states at the Fermi level are averaged over about 0.1 eV.", "A label such as Pd1 counts that element's sites, in the structure's order.", "The formation energy is relative to hcp Sc (ferromagnetic in r²SCAN, unlike the real metal; the moments lower that metal by about 40 meV per Sc atom), fcc Pd (ferromagnetic in r²SCAN, unlike the real metal; the moments lower that metal by about 10 meV per Pd atom) and fcc Cu.", "Our list of phases has no other structure of this formula, so none was compared."], "structure": {"cell": {"a": 9.051, "b": 3.73, "c": 5.645, "beta": 108.56}, "sites": [["Sc", "2a", 0, 0, 0], ["Pd", "4i", 0.3373, 0, 0.6667], ["Pd", "4i", 0.3405, 0, 0.1802], ["Cu", "2c", 0, 0, 0.5]], "relaxed_in": "r²SCAN", "before_relaxation": {"source": "a calculated one from the Alexandria database", "space_group": "C2/m", "cell": {"a": 9.091, "b": 3.806, "c": 5.688, "beta": 108.55}, "sites": [["Sc", "2a", 0, 0, 0], ["Pd", "4i", 0.3368, 0, 0.6669], ["Pd", "4i", 0.3397, 0, 0.1789], ["Cu", "2c", 0, 0, 0.5]]}}, "values": {"formation_energy_eV_per_atom": -0.536, "energy_above_hull_meV_per_atom": 83, "cohesive_energy_eV_per_atom": 4.59, "band_gap_eV": 0.0, "states_at_fermi_level_per_eV_per_atom": 0.36, "unenhanced_sommerfeld_coefficient_mJ_per_K2_per_mol_of_atoms": 0.84, "density_g_per_cm3": 9.82, "volume_Å3_per_atom": 15.05, "magnetic_order": "none", "dimensions_of_bonding": 3, "is_polar": false, "nearest_neighbours_Å": {"Pd–Cu": 2.68, "Sc–Pd": 2.72}, "neighbours": {"Sc": "10 Pd (4 at 2.72, 4 at 2.74 and 2 at 2.92 Å) and 2 Cu at 2.82 Å [cuboctahedron]", "Pd1": "3 Cu (2 at 2.72 and 1 at 2.89 Å), 2 Sc at 2.72 Å and 7 Pd (3 at 2.76, 3 at 2.77 and 1 at 2.89 Å) [cuboctahedron]", "Pd2": "2 Cu at 2.68 Å, 3 Sc (2 at 2.74 and 1 at 2.92 Å) and 7 Pd at 2.76 to 2.89 Å [cuboctahedron]", "Cu": "10 Pd (4 at 2.68, 4 at 2.72 and 2 at 2.89 Å) and 2 Sc at 2.82 Å [cuboctahedron]"}, "shortest_distances_of_other_pairs_Å": {"Sc–Sc": 3.73, "Cu–Cu": 3.73}, "lowest_mixture_of_other_formulas": [{"formula": "ScPd3", "space_group": "Pm-3m", "share_of_atoms": 0.667, "formation_energy_eV_per_atom": -0.867, "structure_is_from": "the Materials Project"}, {"formula": "PdCu", "space_group": "Pm-3m", "share_of_atoms": 0.333, "formation_energy_eV_per_atom": -0.124, "structure_is_from": "the Materials Project"}], "energy_above_that_mixture_meV_per_atom": 83}, "notes_on_the_results": {"notes": ["No lower state came from starting with parallel spins."]}, "run_times": {"relaxation_and_ground_state": ["The learned potential PET-MAD, first guess at the structure, which DFT may not use (6 atoms): 10 s on 4 vCPUs (AMD EPYC).", "r²SCAN single point, 5 runs (6 atoms): from 10 s (392 k-points, light settings) to 23 s (392 k-points, spin-polarised, light settings) on 4 vCPUs (Intel Xeon), summing to 94 s.", "r²SCAN relaxation (6 atoms, 480 k-points, 6 steps): 15 s on 16 vCPUs (Intel Xeon).", "r²SCAN single point with band energies (6 atoms, 525 k-points, bands at 614 k-points): 12 s on 16 vCPUs (Intel Xeon).", "Together these used 14 vCPU-minutes."]}}